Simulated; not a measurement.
{"formula": "Cs2Cd3Te4", "space_group": "Ibam", "property": "electric field gradients and quadrupole couplings", "method": {"name": "r²SCAN+rVV10", "program": "dft", "known_error": "In our tests on 74 crystals, 83 quadrupole couplings of various elements lay typically 10% from the measured ones, and within 25% four times in five, though small ones can be far off."}, "notes": ["The gradients are for atoms at rest. Vzz is the tensor's principal value of largest size. A coupling is the size of eQVzz/h, for the isotope's tabulated quadrupole moment Q (Stone, IAEA, INDC(NDS)-0833, 2021). A site's number counts its element's sites in the structure's order.", "Spin–orbit coupling is left out, which can move the gradients at and beside Te. In our tests it moved some heavy elements' by next to nothing, and Bi's in Bi₂Se₃ by over half.", "The remaining notes are on the crystal's structure and ground state.", "The gap in r²SCAN+rVV10 is typically 20 to 30% too narrow, by our tests.", "With spin–orbit coupling a gap in r²SCAN+rVV10 is usually too narrow, so it needn't be nearer the real one than the gap without."], "caution": "The crystal's structure or ground state is in some doubt; see the notes after the results.", "values": {"sites": {"Cs": {"Vzz_1e21_V_per_m2": 1.35, "asymmetry": 0.23, "Vzz_axis": "at 77° to its shortest bond (to Te)", "isotope": "133Cs", "quadrupole_coupling_size_MHz": 0.112, "highest_NQR_line_MHz": 0.024}, "Cd1": {"Vzz_1e21_V_per_m2": 0.84, "asymmetry": 0.49}, "Cd2": {"Vzz_1e21_V_per_m2": -5.9, "asymmetry": 0.42}, "Te": {"Vzz_1e21_V_per_m2": -13.4, "asymmetry": 0.69}}}, "structure": {"cell": {"a": 6.716, "b": 13.124, "c": 15.493}, "sites": [["Cs", "8j", 0.2309, 0.3779, 0], ["Cd", "4a", 0, 0, 0.25], ["Cd", "8g", 0, 0.2719, 0.25], ["Te", "16k", 0.2267, 0.8699, 0.3595]], "relaxed_in": "r²SCAN+rVV10", "starting_structure": "a measured one from the Crystallography Open Database"}, "ground_state": {"method": "r²SCAN+rVV10", "program": "dft", "energy_above_hull_meV_per_atom": 0, "magnetic_order": "none"}, "notes_on_the_results": {"notes": ["The remaining notes are on the crystal's structure and ground state.", "The ground state's band edges weren't searched for again with spin–orbit coupling, so its gap with that may be too wide."]}, "run_times": {"this_property": ["r²SCAN+rVV10 single point with electric field gradients (18 atoms, 72 k-points): 21 s on 16 vCPUs (AMD EPYC)."]}}